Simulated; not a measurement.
{"material": "amorphous Mg₀.₆Ta₀.₄O₁.₆ on 4H-SiC", "family": "amorphous insulators on GaN and silicon carbide", "design": {"channel": "4H-SiC", "host": "Mg", "guest": "Ta", "share": 0.4, "nitrogen": 0}, "what": "one cell of amorphous Mg₀.₆Ta₀.₄O₁.₆", "formula": "Mg27Ta18O72", "method": "Quenched from the melt with the learned potential PET-MAD, which also gave the vibrations, and relaxed with its cell in r²SCAN (our DFT code). The gap with vibrations is from one snapshot, so its difference from the gap at rest is noisy. A gap is at Γ. It passes over one filled level for every 20 anions, and up to as many empty ones that are spread over fewer than ten atoms. The optical permittivity is from r²SCAN in VASP.", "check_against_measurements": {"summary": "Barriers for holes were compared with 18 photoemission values from three groups, mostly of simple oxides on GaN. A change of insulator within one group's values was 0.63 eV off, against 1.03 eV for predicting no change, but among the metal oxides alone it was hardly better than predicting no change. Barriers for electrons failed the same check (1.6 eV off, no better than no change), and oxynitrides, the interface's own dipole and the other properties are unchecked.", "properties": {"barrier for holes": {"bar": "missed, with an error in a change of 0.63 eV, where 0.5 was allowed and predicting no change gives 1.03", "least_change_taken_as_resolved": "0.65 eV"}}, "failed": {"barrier for electrons": "an error in a change of 1.63 eV, against a bar of 0.50 and 1.60 for predicting no change"}}, "known_limit": "Against 12 measured cases on GaN and SiC, ten of this method's conduction edges were within about 0.8 eV, as often high as low. MgO's was about 3 eV too low, and that of an oxide of Al and Ti 1.5 eV too high. So a change in the barrier for electrons between insulators was no better than predicting none.", "caveats": ["By our own rule, a cell is partly crystallised if its cations' strongest Bragg peak is over half a perfect crystal's. Glassy ones have 0.15 to 0.4 of it, and some lie between.", "The hybrid's gaps of these glasses can miss those of real films by about 2 eV either way. Silica's is 9.9 eV against a measured 8.9 (Afanas'ev and Stesmans, 2000), and MgO's barriers on GaN are 2.3 eV for holes and 0.1 for electrons, against a measured 1.2 and 2.8 (Supardan and colleagues, 2019)."], "quench_ps": 14.1, "partly_crystallised": false, "density_g_cm3": 5.626, "optical_permittivity_zz": 3.326, "gap_ev": {"r2scan": 4.409, "hse06": 5.504, "dielectric_dependent_pbe0": 6.755, "dielectric_dependent_pbe0_with_vibrations": 6.42}, "cations": {"Mg": {"anions_around": 4.852, "median_bond_angstrom": 2.028}, "Ta": {"anions_around": 5.667, "median_bond_angstrom": 1.969}}, "largest_force_left_ev_angstrom": 0.047, "structure_from_learned_potential": {"lattice_angstrom": [[11.46, 0.0, 0.0], [0.0, 11.46, 0.0], [0.0, 0.0, 11.46]], "sites_fractional": [["O", 0.8641, 0.3617, 0.9825], ["O", 0.859, 0.8063, 0.1827], ["O", 0.6116, 0.013, 0.6065], ["O", 0.214, 0.4838, 0.0585], ["O", 0.2217, 0.116, 0.2871], ["O", 0.1703, 0.918, 0.8655], ["O", 0.0681, 0.4821, 0.5958], ["Ta", 0.8424, 0.6946, 0.5364], ["O", 0.0112, 0.5223, 0.8559], ["O", 0.3964, 0.6872, 0.7429], ["O", 0.3269, 0.1119, 0.8575], ["O", 0.407, 0.3315, 0.3603], ["O", 0.2823, 0.4292, 0.6985], ["O", 0.3282, 0.9148, 0.2003], ["Mg", 0.5096, 0.4084, 0.0048], ["O", 0.6966, 0.0354, 0.1344], ["Ta", 0.5247, 0.7292, 0.9064], ["Mg", 0.9186, 0.9702, 0.2843], ["O", 0.9964, 0.5466, 0.171], ["Ta", 0.8504, 0.2263, 0.3772], ["O", 0.2387, 0.7881, 0.4191], ["Ta", 0.5261, 0.3091, 0.2586], ["Ta", 0.7727, 0.3258, 0.8454], ["Mg", 0.6137, 0.5127, 0.7995], ["Ta", 0.5742, 0.1496, 0.6818], ["O", 0.6019, 0.4482, 0.377], ["Mg", 0.9886, 0.1743, 0.6514], ["O", 0.2306, 0.2666, 0.5184], ["O", 0.9064, 0.6996, 0.973], ["Mg", 0.0741, 0.1391, 0.1593], ["Mg", 0.8555, 0.6065, 0.8327], ["Mg", 0.014, 0.3597, 0.886], ["O", 0.9721, 0.1413, 0.2947], ["O", 0.3576, 0.9191, 0.7036], ["Ta", 0.8832, 0.0692, 0.8573], ["Ta", 0.1711, 0.0808, 0.8881], ["Mg", 0.3418, 0.6613, 0.3728], ["O", 0.7957, 0.0515, 0.4003], ["O", 0.5819, 0.7637, 0.0572], ["O", 0.1557, 0.7739, 0.6493], ["Ta", 0.9594, 0.8422, 0.059], ["O", 0.1348, 0.1242, 0.7311], ["Mg", 0.2713, 0.0572, 0.6466], ["O", 0.5575, 0.1007, 0.8425], ["O", 0.1246, 0.4348, 0.3792], ["Mg", 0.0767, 0.6197, 0.9822], ["O", 0.6804, 0.2374, 0.3133], ["O", 0.7198, 0.6832, 0.3486], ["O", 0.2246, 0.622, 0.2511], ["Ta", 0.3421, 0.0803, 0.1877], ["Mg", 0.7435, 0.6902, 0.0383], ["Mg", 0.9577, 0.4427, 0.4574], ["Mg", 0.0709, 0.6088, 0.7184], ["O", 0.3211, 0.5422, 0.4924], ["O", 0.7129, 0.2269, 0.7139], ["O", 0.7308, 0.5706, 0.5514], ["O", 0.683, 0.6542, 0.8745], ["Ta", 0.2129, 0.4294, 0.5444], ["O", 0.9312, 0.6145, 0.4218], ["O", 0.4864, 0.7437, 0.5238], ["Mg", 0.8575, 0.4315, 0.1365], ["Mg", 0.4045, 0.2496, 0.5021], ["O", 0.8771, 0.9233, 0.9259], ["O", 0.3734, 0.8136, 0.9263], ["O", 0.9237, 0.2469, 0.7903], ["O", 0.5215, 0.4472, 0.1682], ["Mg", 0.1856, 0.8079, 0.2353], ["Mg", 0.1206, 0.1615, 0.4177], ["O", 0.1636, 0.2779, 0.9015], ["O", 0.7574, 0.1468, 0.9281], ["O", 0.1575, 0.0138, 0.52], ["O", 0.3717, 0.263, 0.1409], ["O", 0.4929, 0.695, 0.2925], ["Ta", 0.2501, 0.3176, 0.0412], ["O", 0.0129, 0.1125, 0.9484], ["Mg", 0.8666, 0.6488, 0.2601], ["O", 0.5675, 0.8561, 0.8114], ["Ta", 0.6126, 0.1089, 0.0218], ["O", 0.9791, 0.2294, 0.4949], ["O", 0.884, 0.0366, 0.6955], ["Ta", 0.2651, 0.792, 0.7823], ["O", 0.9105, 0.6697, 0.6803], ["O", 0.4794, 0.5637, 0.9126], ["O", 0.5796, 0.9087, 0.3173], ["Ta", 0.5988, 0.775, 0.404], ["O", 0.6192, 0.3622, 0.888], ["Mg", 0.4347, 0.5995, 0.6051], ["O", 0.123, 0.3175, 0.1599], ["O", 0.8885, 0.3599, 0.2909], ["Mg", 0.4879, 0.8492, 0.1723], ["O", 0.0038, 0.9837, 0.1288], ["Mg", 0.7972, 0.9665, 0.557], ["O", 0.9388, 0.8444, 0.5245], ["O", 0.5714, 0.2674, 0.5462], ["O", 0.7553, 0.565, 0.1515], ["O", 0.4787, 0.1243, 0.2746], ["O", 0.1956, 0.6526, 0.849], ["O", 0.22, 0.1239, 0.0586], ["Mg", 0.5183, 0.8619, 0.6501], ["Mg", 0.4359, 0.9757, 0.8736], ["Ta", 0.654, 0.4208, 0.5269], ["Mg", 0.3149, 0.2753, 0.7824], ["O", 0.1023, 0.7657, 0.0834], ["Mg", 0.6474, 0.0639, 0.3009], ["O", 0.0563, 0.8778, 0.3347], ["O", 0.7817, 0.4632, 0.7633], ["Ta", 0.1113, 0.8599, 0.4903], ["O", 0.3637, 0.3673, 0.9233], ["O", 0.4025, 0.1744, 0.6559], ["O", 0.47, 0.0217, 0.0488], ["Ta", 0.1368, 0.4881, 0.2221], ["Mg", 0.3227, 0.5287, 0.848], ["O", 0.5837, 0.2496, 0.0884], ["O", 0.8028, 0.3499, 0.5029], ["Mg", 0.613, 0.5687, 0.2462], ["O", 0.5464, 0.4808, 0.6457], ["O", 0.7117, 0.8148, 0.5354]]}, "structure_after_r2scan": {"lattice_angstrom": [[11.597, -0.016, -0.569], [-0.016, 11.365, -0.065], [-0.569, -0.065, 11.371]], "sites_fractional": [["O", 0.8642, 0.3809, 0.9761], ["O", 0.8509, 0.8012, 0.1611], ["O", 0.5617, 0.0099, 0.6013], ["O", 0.1928, 0.4852, 0.0572], ["O", 0.2199, 0.1105, 0.295], ["O", 0.1734, 0.9181, 0.8557], ["O", 0.0677, 0.4804, 0.5976], ["Ta", 0.8396, 0.7002, 0.5261], ["O", 0.0072, 0.5289, 0.846], ["O", 0.3975, 0.6984, 0.7352], ["O", 0.334, 0.1151, 0.8857], ["O", 0.425, 0.3265, 0.3858], ["O", 0.2887, 0.4261, 0.7035], ["O", 0.3275, 0.9158, 0.1893], ["Mg", 0.5184, 0.3932, 0.0071], ["O", 0.7297, 0.0405, 0.1602], ["Ta", 0.5267, 0.7216, 0.8949], ["Mg", 0.8941, 0.9798, 0.2554], ["O", 0.9845, 0.55, 0.175], ["Ta", 0.8536, 0.2242, 0.3795], ["O", 0.2424, 0.7973, 0.4126], ["Ta", 0.5254, 0.3049, 0.276], ["Ta", 0.7724, 0.3124, 0.8469], ["Mg", 0.5987, 0.4948, 0.7936], ["Ta", 0.5719, 0.1402, 0.6935], ["O", 0.6158, 0.4423, 0.3871], ["Mg", 0.999, 0.1871, 0.6598], ["O", 0.2384, 0.2729, 0.5195], ["O", 0.8971, 0.6947, 0.9608], ["Mg", 0.0696, 0.1375, 0.161], ["Mg", 0.8452, 0.5998, 0.8163], ["Mg", 0.0132, 0.3714, 0.8901], ["O", 0.9702, 0.1439, 0.292], ["O", 0.3466, 0.9309, 0.7072], ["Ta", 0.8707, 0.0677, 0.8407], ["Ta", 0.1768, 0.0816, 0.8846], ["Mg", 0.3435, 0.6652, 0.3747], ["O", 0.8054, 0.052, 0.4009], ["O", 0.5848, 0.7521, 0.0528], ["O", 0.1557, 0.7692, 0.6369], ["Ta", 0.9469, 0.8416, 0.0435], ["O", 0.1589, 0.1444, 0.727], ["Mg", 0.2793, 0.0773, 0.6314], ["O", 0.5685, 0.0913, 0.8561], ["O", 0.1158, 0.4392, 0.3795], ["Mg", 0.0842, 0.627, 0.9722], ["O", 0.6796, 0.2323, 0.3285], ["O", 0.7219, 0.6906, 0.3506], ["O", 0.2182, 0.6243, 0.2505], ["Ta", 0.3349, 0.082, 0.2014], ["Mg", 0.744, 0.6823, 0.034], ["Mg", 0.9568, 0.4419, 0.4527], ["Mg", 0.0656, 0.6122, 0.713], ["O", 0.313, 0.5442, 0.494], ["O", 0.7362, 0.1638, 0.7427], ["O", 0.7177, 0.5871, 0.5585], ["O", 0.6767, 0.641, 0.8629], ["Ta", 0.2077, 0.4324, 0.5452], ["O", 0.9226, 0.6092, 0.4227], ["O", 0.486, 0.7472, 0.5185], ["Mg", 0.8502, 0.432, 0.138], ["Mg", 0.4329, 0.3213, 0.556], ["O", 0.8545, 0.9205, 0.9056], ["O", 0.3803, 0.8129, 0.9269], ["O", 0.9225, 0.2592, 0.7896], ["O", 0.5163, 0.4374, 0.1738], ["Mg", 0.1821, 0.8129, 0.2295], ["Mg", 0.1204, 0.1667, 0.4172], ["O", 0.1552, 0.2777, 0.9071], ["O", 0.7793, 0.1559, 0.9558], ["O", 0.1547, 0.0165, 0.5141], ["O", 0.3692, 0.2575, 0.1547], ["O", 0.4918, 0.6792, 0.2966], ["Ta", 0.2453, 0.32, 0.0497], ["O", 0.0156, 0.0959, 0.9209], ["Mg", 0.861, 0.6542, 0.2589], ["O", 0.5658, 0.853, 0.8106], ["Ta", 0.6371, 0.1046, 0.0343], ["O", 0.9894, 0.2345, 0.4983], ["O", 0.9099, 0.0374, 0.6852], ["Ta", 0.2645, 0.7971, 0.7784], ["O", 0.907, 0.6737, 0.6772], ["O", 0.4808, 0.5522, 0.9009], ["O", 0.5751, 0.9029, 0.3057], ["Ta", 0.5948, 0.7754, 0.4016], ["O", 0.6164, 0.3439, 0.8788], ["Mg", 0.4367, 0.607, 0.6021], ["O", 0.1237, 0.318, 0.1649], ["O", 0.8806, 0.3585, 0.2913], ["Mg", 0.4849, 0.856, 0.1433], ["O", 0.9879, 0.9887, 0.115], ["Mg", 0.8332, 0.9624, 0.5445], ["O", 0.9463, 0.8375, 0.5119], ["O", 0.6014, 0.2684, 0.5841], ["O", 0.7461, 0.5603, 0.1518], ["O", 0.4808, 0.1199, 0.2845], ["O", 0.2, 0.654, 0.8433], ["O", 0.211, 0.1246, 0.0637], ["Mg", 0.4912, 0.8622, 0.6504], ["Mg", 0.4438, 0.977, 0.8833], ["Ta", 0.675, 0.4262, 0.5446], ["Mg", 0.3104, 0.272, 0.7942], ["O", 0.0961, 0.7745, 0.0717], ["Mg", 0.6458, 0.0592, 0.3098], ["O", 0.0454, 0.8747, 0.3208], ["O", 0.7559, 0.4405, 0.7386], ["Ta", 0.1139, 0.861, 0.4771], ["O", 0.3553, 0.3707, 0.9418], ["O", 0.4104, 0.196, 0.6776], ["O", 0.5056, 0.0054, 0.0552], ["Ta", 0.1268, 0.4905, 0.2221], ["Mg", 0.3181, 0.5242, 0.8515], ["O", 0.5887, 0.2419, 0.0961], ["O", 0.8141, 0.3519, 0.5075], ["Mg", 0.614, 0.562, 0.2495], ["O", 0.5296, 0.4702, 0.6289], ["O", 0.7208, 0.8293, 0.5295]]}, "run_times": ["r²SCAN and HSE06 on the channel's crystal in our DFT code (8 atoms): 8 s on 16 vCPUs (Intel Xeon).", "melt, quench and vibrations of the glass with PET-MAD, 6 runs (117 atoms): 2,294 to 2,632 s each on 4 vCPUs (AMD EPYC).", "r²SCAN relaxation of the glass in our DFT code, 6 runs (117 atoms): 145 to 915 s each on 16 vCPUs (AMD EPYC, Intel Xeon).", "levels of the glass in our DFT code, once with HSE06 and twice with dielectric-dependent PBE0, 6 runs (117 atoms): 263 to 670 s each on 16 vCPUs (AMD EPYC, Intel Xeon).", "melt and quench of the insulator on the channel with PET-MAD, 10 runs (284 atoms): 1,357 to 2,039 s each on 16 vCPUs (AMD EPYC).", "r²SCAN relaxation of the stack in our DFT code, 10 runs (380 atoms): 236 to 655 s each on 16 vCPUs (Intel Xeon)."]}